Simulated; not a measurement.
{"series": "Reduction of Mo(VI) with 1 × fluoride, at a net charge of q, to Mo(V), with no proton", "what_changes": "the net charge q, by protons", "about": "These values are gathered from the members' own records, and the series may have further members that aren't given here. A pair of members is compared in the methods that have both. The methods disagree on it if two put it in opposite orders, each by more than any stated margin, and it's otherwise too close to tell if one is within that margin. Signs are counted likewise. A percentage is null where the mean size is within the margin. Agreement between methods doesn't show that they're right.", "quantities": [{"quantity": "standard potential against the hydrogen electrode, in V, with 12 outer waters", "methods_and_checks": ["Single points in def2-TZVPD and SMD water, with any CCSD(T) in a local approximation (DLPNO) and near its basis limit, on B3LYP-D4's structures and vibrations of the lowest forms that a learned potential proposed, at 25 °C. Any CCSD(T) has ωB97M-V's outer waters. All methods share their arrangements, which scatter by about 6 kJ/mol a solute, so small differences between members may be chance. Against 76 potentials that were measured, or follow from measured constants, ωB97M-V's values with 12 outer waters were 0.20 V off on average (34% of their mean size), with a mean error of +0.12. The other methods' average misses were: PBE0-D3(BJ) 0.19, r²SCAN-D4 0.31, CCSD(T) 0.08 (on 12). Between like-charged cases that differ only in the ion or the ligand, the 104 changes were off by 35% of their measured mean size, and 96% of the 83 of 0.2 V or more had the right sign. Within one oxidation state, the 46 changes were off by 14% of their measured mean size, and 100% of the 35 of 0.2 V or more had the right sign. The check of ωB97M-V, whose marks were 0.3 V, 50% and 85%, was passed."], "members": [{"member": "q = 0", "note": "[MoO₂F(OH)(H₂O)₂] + e⁻ ⇌ [MoOF(OH)₃(H₂O)]⁻.", "ωB97M-V": 0.06, "PBE0-D3(BJ)": -0.07, "r²SCAN-D4": -0.39}, {"member": "q = −1", "note": "[MoO₃F(H₂O)₂]⁻ + e⁻ ⇌ [MoOF(OH)₄]²⁻.", "ωB97M-V": -0.32, "PBE0-D3(BJ)": -0.42, "r²SCAN-D4": -0.74}, {"member": "q = −2", "note": "[MoO₃F(OH)(H₂O)]²⁻ + e⁻ ⇌ [MoO₂F(OH)₃]³⁻.", "ωB97M-V": -0.77, "PBE0-D3(BJ)": -0.87, "r²SCAN-D4": -1.1}], "agreement": {"margin": 0.05, "all methods": {"on_each_member's_sign": {"agree": 2, "disagree": 1}, "on_each_pair's_order": {"agree": 3, "disagree": 0}}, "PBE0-D3(BJ) against ωB97M-V": {"on_each_member's_sign": {"agree": 2, "disagree": 1}, "on_each_pair's_order": {"agree": 3, "disagree": 0}, "mean_difference": -0.11, "mean_absolute_difference_as_percent_of_the_mean_size": 28.7, "mean_absolute_difference_in_changes_between_members_as_percent_of_their_mean_size": 3.6}, "r²SCAN-D4 against ωB97M-V": {"on_each_member's_sign": {"agree": 2, "disagree": 1}, "on_each_pair's_order": {"agree": 3, "disagree": 0}, "mean_difference": -0.4, "mean_absolute_difference_as_percent_of_the_mean_size": 104.3, "mean_absolute_difference_in_changes_between_members_as_percent_of_their_mean_size": 14.5}}}, {"quantity": "standard potential against the hydrogen electrode, in V, with no outer waters", "methods_and_checks": ["Single points in def2-TZVPD and SMD water, with any CCSD(T) in a local approximation (DLPNO) and near its basis limit, on B3LYP-D4's structures and vibrations of the lowest forms that a learned potential proposed, at 25 °C. Each species' form was chosen by ωB97M-V, allowing for outer waters, and so needn't be its lowest without them, or in another method. Against 76 potentials that were measured, or follow from measured constants, ωB97M-V's values with no outer waters were 0.47 V off on average (83% of their mean size), with a mean error of +0.43. The other methods' average misses were: PBE0-D3(BJ) 0.36, r²SCAN-D4 0.27, LC-ωPBE-D3(BJ) 0.44, CCSD(T) 0.29 (on 12). Between like-charged cases that differ only in the ion or the ligand, the 104 changes were off by 29% of their measured mean size, and 99% of the 83 of 0.2 V or more had the right sign. Within one oxidation state, the 46 changes were off by 18% of their measured mean size, and 100% of the 35 of 0.2 V or more had the right sign. The check of ωB97M-V, whose marks were 0.3 V, 50% and 85%, was missed."], "members": [{"member": "q = 0", "note": "[MoO₂F(OH)(H₂O)₂] + e⁻ ⇌ [MoOF(OH)₃(H₂O)]⁻.", "ωB97M-V": 0.09, "PBE0-D3(BJ)": -0.18, "r²SCAN-D4": -0.48, "LC-ωPBE-D3(BJ)": 0.02}, {"member": "q = −1", "note": "[MoO₃F(H₂O)]⁻ + H₂O + e⁻ ⇌ [MoOF(OH)₄]²⁻.", "ωB97M-V": -0.75, "PBE0-D3(BJ)": -1.15, "r²SCAN-D4": -1.35, "LC-ωPBE-D3(BJ)": -0.86}, {"member": "q = −2", "note": "[MoO₃F(OH)]²⁻ + H₂O + e⁻ ⇌ [MoO₂F(OH)₃]³⁻.", "ωB97M-V": -1.63, "PBE0-D3(BJ)": -2.03, "r²SCAN-D4": -2.22, "LC-ωPBE-D3(BJ)": -1.78}], "agreement": {"margin": 0.05, "all methods": {"on_each_member's_sign": {"agree": 2, "disagree": 1}, "on_each_pair's_order": {"agree": 3, "disagree": 0}}, "PBE0-D3(BJ) against ωB97M-V": {"on_each_member's_sign": {"agree": 2, "disagree": 1}, "on_each_pair's_order": {"agree": 3, "disagree": 0}, "mean_difference": -0.357, "mean_absolute_difference_as_percent_of_the_mean_size": 43.3, "mean_absolute_difference_in_changes_between_members_as_percent_of_their_mean_size": 7.6}, "r²SCAN-D4 against ωB97M-V": {"on_each_member's_sign": {"agree": 2, "disagree": 1}, "on_each_pair's_order": {"agree": 3, "disagree": 0}, "mean_difference": -0.587, "mean_absolute_difference_as_percent_of_the_mean_size": 71.3, "mean_absolute_difference_in_changes_between_members_as_percent_of_their_mean_size": 1.7}, "LC-ωPBE-D3(BJ) against ωB97M-V": {"on_each_member's_sign": {"agree": 2, "disagree": 0, "too_close_to_tell": 1}, "on_each_pair's_order": {"agree": 3, "disagree": 0}, "mean_difference": -0.11, "mean_absolute_difference_as_percent_of_the_mean_size": 13.4, "mean_absolute_difference_in_changes_between_members_as_percent_of_their_mean_size": 4.7}}}]}